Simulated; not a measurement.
{"formula": "Pd4AgAu2", "space_group": "P1", "property": "Bader charges", "method": {"name": "r²SCAN, with Bader's analysis of the density", "program": "our DFT code", "known_error": "In our tests on over 100 crystals, our DFT code's and VASP's mean charges of an element differed by 0.01 e in the median, and by about 0.3 e at most, in perchlorates, where our DFT code's match a calculation with all the electrons."}, "notes": ["Sites are numbered by element in the order of the structure's list, and are given only where an element's atoms differ by 0.05 e or more.", "A Bader charge is not an oxidation state: in a salt it's usually smaller, and in an alloy it also counts how the atoms share the space.", "Our own script averages the atoms' charges, and gives any maximum of the density on a bond between two like atoms of a non-metal or metalloid to those atoms.", "Electrons between the atoms, as in an electride, count as an atom's unless the density has a maximum there.", "The values leave out spin–orbit coupling."], "structure": {"cell": {"a": 4.899, "b": 6.31, "c": 7.474, "alpha": 89.94, "beta": 89.78, "gamma": 104.91}, "sites": [["Pd", "1a", 0, 0, 0], ["Pd", "1a", 0.0015, 0.4986, 0.4995], ["Pd", "1a", 0.2884, 0.3651, 0.2147], ["Pd", "1a", 0.4307, 0.288, 0.5706], ["Pd", "1a", 0.4356, 0.788, 0.071], ["Pd", "1a", 0.7191, 0.6473, 0.7857], ["Pd", "1a", 0.8582, 0.075, 0.6423], ["Pd", "1a", 0.8631, 0.5768, 0.1417], ["Ag", "1a", 0.1455, 0.9311, 0.3542], ["Ag", "1a", 0.5756, 0.7131, 0.4282], ["Au", "1a", 0.1467, 0.4316, 0.8564], ["Au", "1a", 0.2844, 0.8594, 0.7129], ["Au", "1a", 0.5721, 0.2167, 0.9293], ["Au", "1a", 0.7191, 0.1508, 0.2866]], "relaxed_in": "r²SCAN", "starting_structure": "a calculated one from the Alexandria database"}, "values": {"mean_charges_e": {"Pd": 0.01, "Ag": 0.19, "Au": -0.12}, "charges_of_unlike_sites_e": {"Au1": -0.1, "Au2": -0.13, "Au3": -0.08, "Au4": -0.16}, "mean_basin_volumes_Å3": {"Pd": 15.5, "Ag": 15.1, "Au": 17.3}}, "ground_state": {"method": "r²SCAN", "program": "our DFT code", "energy_above_hull_meV_per_atom": 12, "magnetic_order": "none"}, "run_times": {"this_property": ["Our DFT code, r²SCAN single point with Bader charges (14 atoms, 400 k-points): 83 s on 16 vCPUs (AMD EPYC)."]}}